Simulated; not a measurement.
{"formula": "Sr6Nb2O11", "space_group": "P1", "property": "surface energy and band edges", "of": {"face": "(0 0 1)", "terminations": ["Sr, with 2 O at 1.46 Å, O at 1.64 Å, Sr at 1.89 Å, Nb at 2.67 Å, Sr at 3.49 Å and O at 3.77 Å beneath it as cut", "SrO, with O at 1.00 Å, NbO at 1.52 Å, O at 2.05 Å, SrO at 3.04 Å, Sr at 3.60 Å, 2 O at 5.05 Å, O at 5.27 Å, Sr at 5.49 Å, Nb at 6.28 Å, Sr at 7.09 Å and 3 O at 7.44 Å beneath it as cut"]}, "method": {"name": "r²SCAN on a slab", "program": "dft"}, "notes": ["The cut breaks 22.8 Sr–O (2.44 to 2.72 Å) bonds per nm², for the two new faces together.", "The slab's two sides differ, so its energy and stress are their means, and any pair of numbers is in the order of the terminations.", "The slab is bare and stoichiometric. A learned potential (PET-OMat) chose its cut.", "The remaining notes are on the crystal's structure and ground state.", "In a wide-gap oxide of Ti, V, Nb, Ta, Mo or W, the gap in r²SCAN is typically 0 to 15% below the measured edge of absorption, by our tests."], "caution": "Some of these results are doubtful; see the notes after them.", "values": {"mean_surface_energy_J_per_m2": null, "ionisation_energy_eV": null, "electron_affinity_eV": null}, "structure": {"cell": {"a": 5.952, "b": 5.962, "c": 19.284, "alpha": 81.7, "beta": 82.42, "gamma": 60.09}, "sites": [["Sr", "1a", 0, 0, 0], ["Sr", "1a", 0.0257, 0.081, 0.8166], ["Sr", "1a", 0.177, 0.2625, 0.402], ["Sr", "1a", 0.2273, 0.3586, 0.2186], ["Sr", "1a", 0.3091, 0.3161, 0.0301], ["Sr", "1a", 0.3882, 0.4441, 0.689], ["Sr", "1a", 0.4734, 0.5877, 0.5004], ["Sr", "1a", 0.5252, 0.6342, 0.3178], ["Sr", "1a", 0.6641, 0.7178, 0.9011], ["Sr", "1a", 0.6924, 0.7954, 0.7183], ["Sr", "1a", 0.8271, 0.8905, 0.5292], ["Sr", "1a", 0.8774, 0.0428, 0.1888], ["Nb", "1a", 0.0281, 0.2454, 0.6093], ["Nb", "1a", 0.342, 0.3997, 0.8596], ["Nb", "1a", 0.6742, 0.6796, 0.1093], ["Nb", "1a", 0.8483, 0.9568, 0.359], ["O", "1a", 0.0065, 0.6797, 0.1093], ["O", "1a", 0.0528, 0.5182, 0.7954], ["O", "1a", 0.0836, 0.0691, 0.2964], ["O", "1a", 0.0968, 0.6719, 0.9236], ["O", "1a", 0.1479, 0.7031, 0.4167], ["O", "1a", 0.1601, 0.0632, 0.529], ["O", "1a", 0.1831, 0.4761, 0.5817], ["O", "1a", 0.2153, 0.1081, 0.6901], ["O", "1a", 0.2337, 0.1548, 0.9126], ["O", "1a", 0.4443, 0.6453, 0.802], ["O", "1a", 0.4863, 0.8041, 0.0288], ["O", "1a", 0.5194, 0.0392, 0.1369], ["O", "1a", 0.5411, 0.5553, 0.1898], ["O", "1a", 0.5443, 0.2005, 0.3047], ["O", "1a", 0.5903, 0.1199, 0.7984], ["O", "1a", 0.6244, 0.8425, 0.422], ["O", "1a", 0.6283, 0.2911, 0.9244], ["O", "1a", 0.6967, 0.5777, 0.6097], ["O", "1a", 0.7522, 0.2404, 0.4214], ["O", "1a", 0.7976, 0.0904, 0.6361], ["O", "1a", 0.9023, 0.32, 0.0817], ["O", "1a", 0.9294, 0.6883, 0.2941]], "relaxed_in": "r²SCAN", "starting_structure": "a calculated one from the Alexandria database", "slab": {"atoms": 76, "thickness_A": 38.1, "surface_cell": {"a": 5.95, "b": 5.96, "gamma": 60.1}}}, "ground_state": {"method": "r²SCAN", "program": "dft", "energy_above_hull_meV_per_atom": 0, "magnetic_order": "none"}, "notes_on_the_results": {"notes": ["As cut, the slab has an electric field inside, from a polar cut or from charge that passes between its sides, and it wasn't relaxed. Another termination of this face needn't have one. Such a field tilts a slab's levels, and makes its energy depend on its thickness. So its figures are unreliable, and none is given as a value."], "on_the_method": {"known_error": "None applies, since it gives no value."}}, "run_times": {"this_property": ["The learned potential PET-OMat, first guess at the structure, which DFT may not use (38 atoms): 15 s on 4 vCPUs (Intel Xeon).", "The learned potential PET-OMat, screening and relaxations of candidate slabs, 7 runs: from 1.9 min (at most 128 atoms, 1 face) to 14 min (at most 128 atoms, 15 faces) on 16 vCPUs, summing to 42 min.", "r²SCAN single point, 29 runs: from 17 s (38 atoms, 24 k-points) to 12 min (152 atoms, 30 k-points, cell with vacuum) on 16 vCPUs (AMD EPYC), summing to 1.7 h.", "r²SCAN single point (190 atoms, 30 k-points, cell with vacuum): 9.2 min on 32 vCPUs (AMD EPYC).", "r²SCAN relaxation in a fixed cell, 2 runs (3 k-points, cell with vacuum): 75 s (114 atoms, 6 steps) and 3.6 min (190 atoms, 8 steps) on 16 vCPUs (AMD EPYC).", "r²SCAN single point with band energies, 3 runs: from 15 s (38 atoms, 16 k-points, bands at 1 k-point) to 8.8 min (190 atoms, 4 k-points, bands at 14 k-points, cell with vacuum) on 16 vCPUs, summing to 9.4 min.", "HSE06 single point with band energies (38 atoms, 16 k-points, bands at 4 k-points): 71 s on 32 vCPUs (AMD EPYC).", "HSE06 single point (114 atoms, 3 k-points, cell with vacuum): 5.6 min on 16 vCPUs (AMD EPYC).", "Together these used 49 vCPU-hours.", "These runs were for 9 cuts of its faces together."]}}